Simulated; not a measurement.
{"fragment": "SiCl3CH2CHCH2", "formula": "SiC3H5Cl3", "face": "CoSi₂(110)", "about": "Part of a network of reactions for the thermal atomic layer deposition of CoSi2 on itself. The slab was cut from the crystal at rev-vdW-DF2's lattice (a = 5.349 Å), and is 7.6 Å thick, with its lowest 60% of atoms held and Co and Si outermost. In rev-vdW-DF2 its surface energy is 16% above that of the lowest face that was tried, (111), at chemical potentials midway between those of the film's equilibria with its two neighbouring solids. In rev-vdW-DF2's tests of this slab with Cl, CO and an adatom, a finer k-mesh than the energies' moved an energy of adsorption by up to 0.03 eV (1.8%), a wider cell (where the site was the same) by 0.02 eV (1.3%), and more held layers by 0.03 eV (1.8%), where the percentages are of those energies' mean size.", "method": "Plane-wave PAW DFT. rev-vdW-DF2 made the structures and vibrations, from starts that learned potentials proposed, and r²SCAN+rVV10, optB88-vdW and RPBE are single points on those structures. optB88-vdW is close kin to rev-vdW-DF2, so their agreement shows little, and RPBE has no dispersion, so it binds large fragments too weakly. A star marks what is adsorbed. Each fragment is alone in its cell on a clean face, where a film that grows is crowded and rough. Energies are electronic, with no zero-point energy unless they say so. The slab is Co30Si60, with its lowest 54 atoms held, in a cell of 1.21 nm² by 27.5 Å, with a dipole correction. Its k-mesh is 2×2 shifted for structures and 3×3 shifted for energies, which are extrapolated from a Gaussian smearing of 0.2 eV. Each energy had a search for lower electronic states. rev-vdW-DF2's also tested for a magnet, and the other methods have spin only where it found one. Free molecules and solids were relaxed in rev-vdW-DF2 too, in cells and meshes of their own, and each method has one cutoff for them and the slab. Atoms count as bonded within 1.22 times the sum of their covalent radii plus 0.1 Å, and hollows of different stacking aren't told apart. Wavenumbers are with the slab held still, so by the reduced mass the stretch of a bond to one of its atoms is too low, by up to about half where that atom is much the lighter.", "search": "The learned potential PET-MAD relaxed 112 starts, which were made by bringing the free molecule down onto the face, so a form that lies behind a barrier isn't among them. It then tried 96 changes to the lowest. Another learned potential relaxed 144 more starts. DFT relaxed 5 of the proposed structures.", "known_errors": ["Against 9 binding energies of H, O and small molecules on Ru, Rh and Ir, derived from measurements, the mean absolute error was 0.33 eV (29% of the mean size) in rev-vdW-DF2, 0.49 (43%) in r²SCAN+rVV10, 0.33 (29%) in optB88-vdW and 0.29 (25%) in RPBE. In rev-vdW-DF2, all of them were too strong. RPBE's error is mostly that of NH₃ and two alkanes, which it binds too weakly or not at all. In rev-vdW-DF2, 7 differences between them of over 0.2 eV (0.61 on average) were 25% off, and 100% had the right sign. So rev-vdW-DF2 missed our pass mark (0.2 eV and 25%, with differences under 50% off and 85% right in sign). Trends between faces are barely tested. No measured case had a halogen, a precursor or a large ligand, or was on Mo or a compound.", "A random 75 early fragments were searched again, about three times as hard and from another seed. In rev-vdW-DF2 that found a state over 0.1 eV lower (3% of a mean formation energy) in 6 of them, by at most 0.8 eV. The larger ones among them had had about 50 to 65 starts on PET-MAD, where later ones have 112."], "adsorption_energy_eV": {"reaction": "SiCl3CH2CHCH2(g) → SiCl3CH2CHCH2*", "rev-vdW-DF2": -1.39, "r²SCAN+rVV10": -1.62, "optB88-vdW": -1.48, "RPBE": -0.02, "range": "1.60 eV, 142% of their mean size (0.23 eV without RPBE)", "signs": "too near zero to tell"}, "formation_energy_eV": {"reaction": "3 CH4(g) + SiH4(g) + 3 HCl(g) → SiCl3CH2CHCH2* + 7 H2(g)", "rev-vdW-DF2": -0.96, "r²SCAN+rVV10": -0.96, "optB88-vdW": -1.18, "RPBE": 1.11, "range": "2.29 eV, 218% of their mean size (0.22 eV without RPBE)", "signs": "differ, but only by RPBE's"}, "desorption": {"about": "Whole, by detailed balance with an ideal gas, assuming that every collision sticks with no barrier, on 15 sites a nm². It may react sooner. The adsorbate's atoms vibrate harmonically on a rigid slab, with imaginary modes and those under 50 cm⁻¹ raised to that, which understates the entropy of what is loosely bound.", "°C": [200, 300, 400], "rev-vdW-DF2_zero_point_change_on_adsorbing_eV": 0.03, "free_energy_of_adsorption_at_10_Pa_eV": {"rev-vdW-DF2": [0.13, 0.44, 0.75], "r²SCAN+rVV10": [-0.1, 0.21, 0.52], "optB88-vdW": [0.03, 0.34, 0.65]}, "log10_rate_constant_per_s": {"rev-vdW-DF2": [5.2, 7.6, 9.3], "r²SCAN+rVV10": [2.7, 5.6, 7.6], "optB88-vdW": [4.2, 6.8, 8.6], "range": [2.5, 2.0, 1.7]}, "unbound_at_this_structure_or_too_weakly_bound_for_a_rate_in": ["RPBE"]}, "in_rev-vdW-DF2": {"bonded": "C to 1 Si (×2); Cl to 1 Co", "bonds_to_the_slab_Å": {"C1–Si(s)": [1.92], "C4–Si(s)": [1.96], "Cl11–Co(s)": [2.63]}, "own_bonds_Å": {"C1–C4": 1.53, "C4–C6": 1.54, "C6–Si9": 1.87, "Si9–Cl10": 2.05, "Si9–Cl11": 2.09, "Si9–Cl12": 2.05}, "bader_charge_e": -1.21, "bader_charges_e": {"C1": -0.63, "C4": -0.55, "C6": -0.72, "Si9": 2.78, "Cl10": -0.74, "Cl11": -0.72, "Cl12": -0.73}, "work_function_eV": {"clean": 5.09, "with_it": 4.76}, "d_band_centre_of_the_bonded_atoms_when_clean_eV": -1.17, "largest_move_of_a_slab_atom_Å": 0.34, "wavenumbers_cm-1": "23 38 49 70 81 113 145 162 178 219 234 298 351 426 453 541 553 578 691 742 752 946 993 1022 1069 1102 1184 1200 1290 1370 1380 2885 2894 2925 2942 2953", "poses_and_their_eV_above_it_on_the_structures_mesh": [["C to 1 Si (×2); Cl to 1 Co", 0.0], ["C to 1 Si (×2)", 0.0], ["C to 1 Si (×2)", 0.02]], "structure_Å": "C1 0.00 0.00 1.70; H2 0.76 -0.17 2.48; H3 -0.36 1.04 1.80; C4 -1.17 -0.97 1.82; H5 -0.76 -1.98 1.99; C6 -2.13 -0.57 2.95; H7 -1.55 -0.15 3.80; H8 -2.82 0.23 2.62; Si9 -3.15 -1.94 3.71; Cl10 -5.17 -1.57 3.69; Cl11 -2.80 -3.72 2.67; Cl12 -2.59 -2.32 5.64; Si(s) 0.80 -0.11 -0.04; Si(s) -2.01 -1.06 0.05; Co(s) -2.61 -3.41 0.06"}, "run_times": ["a search for a fragment's poses with the learned potential PET-MAD (102 atoms): 1,841 s on 16 vCPUs (Intel Xeon).", "relaxations with a learned potential, and not DFT (102 atoms): 31 s on one shared H100.", "rev-vdW-DF2 relaxation of a slab, 6 runs (90 to 102 atoms): 25 to 756 s each on 16 vCPUs (AMD EPYC, Intel Xeon).", "rev-vdW-DF2 single point on a slab, with a search for lower electronic states, 4 runs (90 to 102 atoms): 54 to 601 s each on 16 vCPUs (AMD EPYC, Intel Xeon).", "r²SCAN+rVV10 single point on a slab, with a search for lower electronic states, 2 runs (90 to 102 atoms): 262 to 266 s each on 16 vCPUs (Intel Xeon).", "optB88-vdW single point on a slab, with a search for lower electronic states, 2 runs (90 to 102 atoms): 63 to 86 s each on 16 vCPUs (AMD EPYC).", "RPBE single point on a slab, with a search for lower electronic states, 2 runs (90 to 102 atoms): 65 to 98 s each on 16 vCPUs (AMD EPYC, Intel Xeon).", "rev-vdW-DF2 force constants of an adsorbate by finite differences in the DFT code, 2 runs (102 atoms): 951 to 1,109 s each on 16 vCPUs (Intel Xeon)."]}